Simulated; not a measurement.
{"formula": "BiInTe2", "space_group": "R3m", "property": "point defect", "of": {"defect": "Pb on Bi's site"}, "method": {"name": "r²SCAN+rVV10 supercell at one k-point, searched from several starting structures in PBEsol, corrected for its size, and set against HSE06's band edges", "program": "VASP 6.6.1, with our DFT code for the band edges and the permittivity, and pydefect 0.10.1 for the correction", "known_error": "Twenty-four acceptors' levels were 0.26 eV from measured ones on average, and mostly too deep; formation energies were 0.5 eV off for Schottky and Frenkel pairs, nearly all in halides, and a like calculation of neutral oxygen vacancies was 0.8 eV off; those tests had no host whose gap r²SCAN closes."}, "notes": ["Charges from +1 to −1 were calculated, in a supercell of 48 atoms whose images lie 12.3 Å apart. There, at one mean-value k-point, away from Γ, VASP relaxed eight defect structures with PBEsol, and then, with r²SCAN+rVV10, the best at each charge that the defect held. A relaxation stops, often at its first step in the second functional, once it is predicted to gain under 4 meV more in the first or 8 meV in the second, and that gain is counted. One that runs out of steps may have up to 50 meV left. The size correction (after Kumagai and Oba) uses a static permittivity of 74 to 154 by axis, from our DFT code's perturbation theory with r²SCAN. That functional gives this crystal next to no gap, so the permittivity is a rough one, from a coarse k-mesh that avoids the points of high symmetry.", "Spin–orbit coupling is left out, and could move a level in the 6p shell of Pb by half an eV or more, though hardly one in its 6s shell."], "caution": "Some of these results are doubtful; see the notes after them.", "values": {"host_band_gap_eV": 0.15, "stable_charges": [0, -1], "transition_levels": [{"charges": "0/-1", "above_valence_band_eV": 0.0, "below_conduction_band_eV": 0.15, "kind": "shallow acceptor"}], "formation_energy_with_fermi_level_at_valence_band_top_eV": {"0": -0.08, "-1": -0.08}, "formation_energy_with_fermi_level_in_mid_gap_eV": -0.15, "growth_for_these_energies": {"favours_the_defect": "most", "chemical_potentials_from_elements_at_0_K_eV": {"Pb": -0.59, "Bi": -0.04}, "in_equilibrium_with": ["the phases into which the crystal would decompose, in its place", "solid Bi₂Te₃ from the Materials Project", "solid InTe (structure by analogy)", "solid BiInTe from OQMD", "solid PbBi₆Te₁₀ from the Materials Project"]}}, "structure": {"cell": {"a": 4.412, "c": 24.324}, "sites": [["Bi", "3a", 0, 0, 0], ["In", "3a", 0, 0, 0.1724], ["Te", "3a", 0, 0, 0.4075], ["Te", "3a", 0, 0, 0.5879]], "relaxed_in": "r²SCAN+rVV10", "starting_structure": "a calculated one from the Alexandria database"}, "ground_state": {"method": "r²SCAN+rVV10", "program": "our DFT code", "energy_above_hull_meV_per_atom": 90, "magnetic_order": "none"}, "notes_on_the_results": {"notes": ["The perfect crystal gains by a distortion that a defect or a carrier set off in another calculation, so it is probably unstable at 0 K, and these numbers are for the undistorted form.", "Aligned by the mean electrostatic potential, HSE06's valence-band top lies 0.08 eV below r²SCAN+rVV10's, and its conduction-band bottom 0.10 eV above r²SCAN+rVV10's, whose bands overlap by 0.03 eV with the supercell's settings. Since its bands meet or nearly do, r²SCAN+rVV10's edges needn't be the same states as HSE06's, so whatever rests on them is rough. Spin–orbit coupling is left out, and may narrow that gap by up to about 1 eV. Unless it is said below, a deep level stays put while those edges move, so its depth changes by that edge's shift.", "The level (0/−1) is shallow: no deeper state of its hole was found by a search that began in PBEsol, and a hydrogen-like model with a calculated band mass of 0.11 free-electron masses binds it by under 0.01 eV.", "At a charge of −1, it has 6 Te at 3.21 to 3.31 Å, where Bi had 6 Te at 3.12 to 3.19 Å.", "These energies put the crystal 90 meV per atom above its competing phases of other formulas, so it is taken as level with them, which narrows the chemical potentials' range or fixes them.", "No growth is in equilibrium with so unstable a crystal. Its own atoms' chemical potentials are on average 0.09 eV higher than those that are used, and one element's may be many times that, which would shift the formation energies, but not the levels. When neutral it costs about nothing, so it mixes freely with the host.", "With so narrow a gap in r²SCAN the bands are far from parabolic, so the band mass is rough, and so is a shallow level's depth. Only the nearest neighbours are listed, so longer bonds may be left out.", "The remaining notes are on the crystal's structure and ground state.", "Another structure of this formula, one built by analogy with a form of TlBiTe₂, in space group R-3m, lies 45 meV per atom below the crystal.", "The ground state's bands, in r²SCAN+rVV10, touch or overlap only slightly, and that functional can close a real gap."]}, "run_times": {"this_property": ["Our DFT code, r²SCAN single point, 2 runs (4 atoms): 5 s (75 k-points) and 28 s (1,728 k-points) on 4 vCPUs (AMD EPYC).", "Our DFT code, r²SCAN single point with band energies, 3 runs (4 atoms): from 10 s (392 k-points, bands at 11 k-points) to 20 s (392 k-points, bands at 181 k-points) on 4 vCPUs, summing to 42 s.", "Our DFT code, r²SCAN single point with band energies (4 atoms, 392 k-points, bands at 612 k-points): 17 s on 16 vCPUs (AMD EPYC).", "Our DFT code, HSE06 single point with band energies, 3 runs (4 atoms, 108 k-points): from 23 s (bands at 3 k-points) to 55 s (bands at 6 k-points) on 16 vCPUs (Intel Xeon), summing to 1.9 min.", "Our DFT code, r²SCAN DFPT permittivity and Born charges with their ground state (4 atoms, 64 k-points): 2.5 min on 4 vCPUs (Intel Xeon).", "Our DFT code, r²SCAN DFPT Γ-point phonons with their ground state (4 atoms, 64 k-points): 5.5 min on 4 vCPUs (Intel Xeon).", "pydefect, finite-size charge corrections, 7 runs: 2 to 3 s each on 4 vCPUs (Intel Xeon), summing to 15 s.", "Its runs, timed or not, include those on the perfect crystal, and any on an element, but not those behind its hull of competing phases."]}}